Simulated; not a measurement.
{"formula": "Pd6GeSi2", "space_group": "P-62m", "property": "optical response and colour of a metal", "method": {"name": "r²SCAN", "program": "dft", "known_error": "In our tests on 21 metals, its reflectance near 633 nm missed the measured one by 4 percentage points in the median, but by 19 to 28 in copper, TiN and AuAl₂, and in an earlier test by 38 in VN."}, "notes": ["The spectrum is that of independent particles, without local fields or spin–orbit coupling. The free electrons' damping isn't calculated, but taken as 0.1 eV. The transitions between bands are smeared by 0.1 eV, and their lifetimes, which would smooth peaks and dips, are left out.", "A reflectance is a flat surface's at normal incidence, and the colour is that of its mirror reflection in daylight. They and ε are means over polarisations. The film is free-standing and has that mean ε, and the sunlight is AM1.5G. The sphere is far smaller than the wavelength, and a value for a range is a mean over photon energy.", "The lowest plasmon is taken as the first energy at which ε₁ rises through zero with an ε₂ under 2, or under 5 if that zero is sharp. The strongest peak of energy loss can lie far higher. Over 8 eV ε₁ often grazes zero, so the plasmon can be many eV wide, and another zero could have counted. Its energy hasn't been tested against measurement."], "caution": "The crystal's structure or ground state is in some doubt; see the notes after the results.", "structure": {"cell": {"a": 6.527, "c": 3.53}, "sites": [["Pd", "3f", 0.3955, 0, 0], ["Pd", "3g", 0.7265, 0, 0.5], ["Ge", "1a", 0, 0, 0], ["Si", "2d", "1/3", "2/3", 0.5]], "relaxed_in": "r²SCAN", "starting_structure": "a calculated one from the Open Quantum Materials Database"}, "values": {"unscreened_plasma_energy_of_free_electrons_eV": 4.74, "least_unscreened_plasma_energy_over_polarisations_eV": 4.32, "polarisation_of_plasmon_and_onset": "along c", "lowest_plasmon_eV": 16.06, "interband_onset_eV": null, "reflectance_percent": {"450 nm": 56, "550 nm": 55, "633 nm": 52, "650 nm": 52}, "permittivity_at_633_nm": {"ε1": 5.8, "ε2": 22}, "interband_ε2": {"0.5 eV": 12, "0.75 eV": 21, "1 eV": 16, "1.25 eV": 20, "1.5 eV": 21, "2 eV": 21, "3 eV": 13, "5 eV": 7.8}, "colour_CIELAB": {"L*": 79, "a*": -3, "b*": -1, "C*": 3}, "sunlight_absorbed_by_an_opaque_piece_percent": 45, "daylight_through_a_10_nm_film_percent": 19, "width_of_hyperbolic_range_eV": 0.0, "absorption_of_a_small_sphere_in_water_um2_per_um3": {"400 to 700 nm": 14, "700 to 1350 nm": 6.0}, "mean_interband_ε2_from_800_to_2500_nm": 18}, "ground_state": {"method": "r²SCAN", "program": "dft", "energy_above_hull_meV_per_atom": 37, "magnetic_order": "none"}, "notes_on_the_results": {"notes": ["The free electrons' plasma energy is 4.74 eV (4.3 across c and 5.5 along c). The plasmon is given for light polarised along c, where the crystal conducts best. That polarisation's ε₁ first rises through zero at 1.09 eV, but with an ε₂ of 8.2 that is too damped to count as a plasmon. The lowest zero that is sharp, or has little loss, is the plasmon at 16.06 eV.", "Up to 8 eV, the mean ε₂ of the transitions between bands has local peaks of 21 at 0.8 eV and 26 at 2.3 eV. For light polarised along c, the ε₂ of the transitions between bands is already over 1 at 0.3 eV, the lowest energy that is looked at, so no onset is given. A clear window, in which it stays under 1 just above the plasmon, is looked for only where the plasmon lies under 5 eV.", "At 633 nm, by axis, ε is 8.8 + 23i across c and −0.13 + 20i along c. Depending on the polarisation, it reflects 51% across c and 54% along c, a contrast of 3 points.", "Between 0.5 and 5 eV, a small sphere of it in water absorbs with its most prominent peak at 1.04 eV, where its cross-section for each volume is 8.1 μm² per μm³ and ε is −3.5 + 7.4i for the polarisation that absorbs most. By 5 eV that cross-section has risen further, to 56. The sphere's plasmon needs ε₁ near −3.5 and a small ε₂.", "From 6.54 eV to 7.74 eV, ε₁ is negative for one polarisation and positive for another, and that is the widest of several such stretches. But to count as hyperbolic it has to be larger in size than ε₂ in both, and no such range is 0.05 eV wide. Within that stretch it comes nearest at 7.32 eV, where ε is −0.37 + 4.8i across c and 0.41 + 4.5i along c.", "The remaining notes are on the crystal's structure and ground state.", "The crystal lies 37 meV per atom above another structure of this formula, one from our own calculations in space group P-6."]}, "run_times": {"this_property": ["r²SCAN single point with independent-particle optics (9 atoms, 588 k-points, 138 bands, k·p interpolation between the k-points): 2.0 min on 4 vCPUs (AMD EPYC)."]}}